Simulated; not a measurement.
{"formula": "Mg4Ta2O9", "space_group": "P-3c1", "property": "each d shell's own U and V, and the gap and moments with them", "method": {"name": "linear response for U and V in r²SCAN, starting from the crystal as relaxed in r²SCAN", "program": "dft", "settings": {"element": "Ta"}, "run_in": "r²SCAN+U+V", "as_run": ["The DFT code calculated U and V by linear response in r²SCAN, without spin and with no atom moved, and repeated that until they were self-consistent."], "by_quantity": ["band gap: r²SCAN with its own U and V"], "in_general": "U, the repulsion within a d shell, and V, that with the ligands' p shells, come from their occupations' response to shifted levels, self-consistently in r²SCAN, on the ground state's structure and magnetic order. A U belongs to its functional and orbitals, here the 2+ ions'. Gaps missed measured ones by 0.4 eV on average in chlorides, bromides and chalcogenides, and 1 in oxides. MnF₂'s is over 3 eV too narrow. The DFT code calculates the states, their responses and each U and V. Our own scripts take means, gaps and orbitals' shares from its outputs, and the middle of any V that it gives only as a range.", "caveats": ["U and V are calculated, but the orbitals on which they act were chosen here partly for giving gaps nearer to some measured ones, perhaps including this crystal's."]}, "notes": ["The DFT code calculated U and V by linear response in r²SCAN, without spin and with no atom moved, and repeated that until they were self-consistent."], "structure": {"cell": {"a": 5.155, "c": 14.029}, "sites": [["Mg", "4d", "1/3", "2/3", 0.0162], ["Mg", "4d", "1/3", "2/3", 0.3094], ["Ta", "4c", 0, 0, 0.1427], ["O", "6f", 0.2885, 0, 0.25], ["O", "12g", 0.0287, 0.3467, 0.9153]], "relaxed_in": "r²SCAN", "starting_structure": "a measured one from the Crystallography Open Database"}, "values": {"mean_U_by_linear_response_in_r²SCAN_in_eV": 3.01, "mean_V_to_the_ligands_by_linear_response_in_r²SCAN_in_eV": 0.85, "band_gap_by_r²SCAN+U+V_in_eV": 5.5, "band_gap_by_r²SCAN+U_with_its_own_U_and_no_V_in_eV": 5.16, "largest_moment_of_an_atom_by_r²SCAN+U+V_in_μB": 0}, "notes_on_the_results": {"notes": ["U: Ta 3.01 eV. V: Ta–O 1.04 eV at 1.90 Å and 0.66 eV at 2.12 Å.", "Raising the d levels of one Ta atom drives electrons out of its shell at 0.314 per eV with the potential held, and at 0.158 once the other electrons have responded. U is roughly the difference of those two rates' reciprocals.", "Occupations of the natural d orbitals, out of 1: Ta, 2.65 electrons, 0.33 × 2, 0.22 × 3 of each spin.", "Band gap: U and V give 5.50 eV, the same U alone gives 5.16 eV, and plain r²SCAN gives 4.85 eV.", "Within 0.3 eV of the k-mesh's band edges, the valence band is 98% O p, and the conduction band 61% Ta d, 14% O p and 25% other orbitals. Here d is counted on the 2+ ions' orbitals, and the other orbitals are all the rest, such as s bands and the other cations' empty shells."]}, "run_times": {"this_calculation": ["r²SCAN+U+V self-consistent Hubbard parameters by DFPT with ground states and bands (30 atoms, 9 k-points, 9-point q-mesh): 8.5 min on 16 vCPUs (Intel Xeon)."]}}